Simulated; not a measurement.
{"formula": "BaSiO3", "space_group": "R-3m", "property": "point defect", "of": {"defect": "Si vacancy", "site": ["Si", "6c", 0, 0, 0.3806]}, "method": {"name": "HSE06 supercell at one k-point, with the atoms held where r²SCAN left them after a search in PBEsol, and corrected for its size", "program": "VASP 6.6.1, with our DFT code for the band gap and the permittivities, and pydefect 0.10.1 for the correction"}, "notes": ["At a charge of −2 or above, the vacancy's holes can bond the anions around it in many ways. So further starting structures brought those anions together, or moved one towards the empty site. The most promising new structures, if any, were also relaxed in r²SCAN, and count where it finds them clearly lower. A still lower one isn't ruled out.", "Only the nearest neighbours are listed, so longer bonds may be left out.", "The remaining notes are on the crystal's structure and ground state.", "A real form can lie above another if it is made at high pressure or temperature. DFT can also misrank two forms, as r²SCAN puts rutile above anatase, and hcp Co above bcc.", "The gap in r²SCAN is typically 20 to 30% too narrow, by our tests."], "caution": "Some of these results are doubtful; see the notes after them.", "structure": {"cell": {"a": 5.552, "c": 19.967}, "sites": [["Ba", "3a", 0, 0, 0], ["Ba", "6c", 0, 0, 0.2135], ["Si", "3b", 0, 0, 0.5], ["Si", "6c", 0, 0, 0.3806], ["O", "9e", 0.5, 0, 0], ["O", "18h", 0.1413, 0.8587, 0.5583]], "relaxed_in": "r²SCAN", "starting_structure": "a calculated one from the Materials Project"}, "values": {"host_band_gap_eV": 5.31, "stable_charges": [2, 0, -2, -4], "further_charges_may_be_stable": true, "transition_levels": [{"charges": "+2/0", "above_valence_band_eV": 0.32, "below_conduction_band_eV": 4.99}, {"charges": "0/-2", "above_valence_band_eV": 0.76, "below_conduction_band_eV": 4.55}, {"charges": "-2/-4", "above_valence_band_eV": 1.43, "below_conduction_band_eV": 3.88}]}, "ground_state": {"method": "r²SCAN", "program": "our DFT code", "energy_above_hull_meV_per_atom": 256, "magnetic_order": "none"}, "notes_on_the_results": {"notes": ["Charges from +2 to −4 were calculated, in a supercell of 90 atoms whose images lie 10.8 Å apart. There, at one mean-value k-point, away from Γ, VASP relaxed 49 defect structures with PBEsol, and then, with r²SCAN, the best at each charge that the defect held. A relaxation stops, often at its first step in the second functional, once it is predicted to gain under 4 meV more in the first or 8 meV in the second, and that gain is counted. One that runs out of steps may have up to 50 meV left. The size correction (after Kumagai and Oba) uses a static permittivity of 17 to 27 by axis. Of two sites it is on the one that is lowest at a charge of −4, by 0.24 eV in PBEsol. Its other charges were started only there, and on another site its levels may differ.", "VASP then ran HSE06 on seven of the defect's structures and on the perfect cell, with the atoms held. Those are the states that were stable in r²SCAN or might become so, and the hybrid hasn't tested any other charge. The valence-band top is the perfect cell's highest level, moved by r²SCAN's step from its k-point to the true top, and the gap of 5.3 eV is HSE06's by our DFT code.", "A hybrid can put a charge's structures and spins in another order than r²SCAN does, and tends to favour bonds between anions. So any other one that r²SCAN had relaxed was to be repeated too, if by r²SCAN's differences of energy it would come within 0.2 eV of being stable in HSE06, or within 0.8 eV where it has more such bonds than r²SCAN's choice. That added three runs, at a charge of 0, −1 and −2. For the charge of −1, a state with one more such bond and one unpaired electron lies 0.11 eV below the first one that HSE06 ran, and takes its place. r²SCAN had put it about as low as its own choice. For the charge of −2, a state with one more such bond and no unpaired electron lies 0.17 eV below the first one that HSE06 ran, and takes its place. r²SCAN had put it 0.28 eV above its own choice.", "As the Fermi level rises through the gap, the defect's charge goes from +2 to 0, then −2, then −4. (+2/0) lies 0.32 eV above the valence-band top and 4.99 eV below the conduction-band bottom. It takes more than one electron at once (negative U), and there the charge +1 lies 0.35 eV higher. (0/−2) lies 0.76 eV above the valence-band top and 4.55 eV below the conduction-band bottom. It takes more than one electron at once (negative U), and there the charge −1 lies 0.60 eV higher. (−2/−4) lies 1.43 eV above the valence-band top and 3.88 eV below the conduction-band bottom. It takes more than one electron at once, but there the charge −3 lies 0.01 eV higher, so near that a negative U isn't shown.", "Counting from the valence-band top, the study from r²SCAN's energies, in the same gap, has (+2/0) at 0.22 eV; (0/−2) at 0.61 eV; (−2/−3) at 1.40 eV; (−3/−4) at 1.67 eV.", "At a charge of −4, its 6 nearest O (at first 1.83 to 1.86 Å away) move about 0.3 Å outwards. At a charge of −2, its 6 nearest O (at first 1.83 to 1.86 Å away) move by up to 0.4 Å outwards and 0.1 Å inwards, and two O have formed a bond of 1.54 Å. At a charge of 0, one O atom nearby moves 1.4 Å towards the site, and then has 2 O at 1.46 Å. At a charge of +2, one O atom nearby moves 1.9 Å, and then has 1 O at 1.43 Å and 1 Si at 1.73 Å, while one other O atom moves 1.3 Å towards the site, and 4 atoms have between them formed 3 O–O bonds of 1.40 to 1.48 Å.", "At a charge of +2, HSE06 leaves a force of 1.7 eV/Å, net of any in the perfect cell, on an atom, so that state might gain up to some tenths of an eV by relaxing.", "In the study in r²SCAN, the last hole at a charge of +2 is bound hardly more deeply, if at all, than one that traps itself in the perfect crystal, which gains 0.56 eV with its self-interaction avoided. So it may belong or pass to the host, and that charge may not be stable. HSE06 often makes so wide a gap too narrow, by a few tenths of an eV or, in the widest, by over 2 eV, so levels may lie further from one edge or both than is given, and one just inside the true gap may be missed.", "The remaining notes are on the crystal's structure and ground state.", "The crystal lies 256 meV per atom above another structure of this formula, one from the Materials Project in space group C2/c."], "on_the_method": {"known_error": "This sort of defect wasn't checked systematically, but donors' levels deeper than 0.1 eV were 0.3 eV from measured ones on average, and anion vacancies' 0.5 eV."}}, "run_times": {"this_property": ["Our DFT code, r²SCAN single point (15 atoms, 4×4×4 k-mesh): 9 s on 4 vCPUs (AMD EPYC).", "Our DFT code, HSE06 single point with band energies (15 atoms, 36 k-points, bands at 1 k-point): 25 s on 16 vCPUs (AMD EPYC).", "Our DFT code, r²SCAN single point with band energies (15 atoms, 128 k-points, bands at 4 k-points): 8 s on 4 vCPUs (AMD EPYC).", "Our DFT code, r²SCAN DFPT Γ-point phonons, permittivity and Born charges with their ground state (15 atoms, 4×4×4 k-mesh, further k-points of its own for the field's response): 27 s on 16 vCPUs (AMD EPYC).", "pydefect, finite-size charge corrections, 51 runs: 2 to 4 s each on 4 vCPUs (AMD EPYC), summing to 2.4 min.", "Its runs, timed or not, include those on the perfect crystal, and the semilocal search for the defect's structures."]}}